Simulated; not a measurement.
{"formula": "ErSCl", "space_group": "Pmmn", "property": "electric field gradients and quadrupole couplings", "method": {"name": "r²SCAN+rVV10", "program": "our DFT code", "known_error": "In our tests on 74 crystals, 83 quadrupole couplings of various elements lay typically 10% from the measured ones, and within 25% four times in five, though small ones can be far off."}, "notes": ["The gradients are for atoms at rest. Vzz is the tensor's principal value of largest size. A coupling is the size of eQVzz/h, for the isotope's tabulated quadrupole moment Q (Stone, IAEA, INDC(NDS)-0833, 2021).", "Any hyperfine field from the 4f moments of Er is left out.", "The remaining notes are on the crystal's structure and ground state.", "Er is calculated as trivalent, with its 4f electrons held in the core, so their moment and levels are left out. Its PAW file is pslibrary's, regenerated with an added f projector that was set by agreement with VASP.", "The gap in r²SCAN+rVV10 is usually too narrow, but the 4f levels that are left out, above all Pr's and Tb's, can really lie inside a wide gap, and make the real one narrower still."], "caution": "Some of these results are doubtful; see the notes after them.", "values": {"sites": {"Er": {"Vzz_1e21_V_per_m2": null}, "S": {"Vzz_1e21_V_per_m2": 0.92, "asymmetry": 0.86, "isotope": "33S", "quadrupole_coupling_size_MHz": 1.54, "highest_NQR_line_MHz": 0.859}, "Cl": {"Vzz_1e21_V_per_m2": -3.77, "asymmetry": 0.63, "Vzz_axis": "along b", "isotope": "35Cl", "quadrupole_coupling_size_MHz": 7.44, "highest_NQR_line_MHz": 3.96}}}, "structure": {"origin_choice": 2, "cell": {"a": 3.926, "b": 5.295, "c": 7.424}, "sites": [["Er", "2a", 0.25, 0.25, 0.153], ["S", "2b", 0.25, 0.75, 0.099], ["Cl", "2b", 0.25, 0.75, 0.6121]], "relaxed_in": "r²SCAN+rVV10", "starting_structure": "a calculated one from the Materials Project"}, "ground_state": {"method": "r²SCAN+rVV10", "program": "our DFT code", "energy_above_hull_meV_per_atom": 0, "magnetic_order_without_4f_moments": "none"}, "notes_on_the_results": {"notes": ["In 10²¹ V/m², Vzz comes out as −4.31 (asymmetry 0.40) at Er. That isn't given as a value, since the 4f electrons are frozen as a round shell, which leaves out their own gradient.", "By Löwdin's projections, Cl's p orbital along the axis of Vzz holds 1.86 electrons, and the two across it 1.79 each on average. These counts move charge from anions to cations, so they compare only between sites with like neighbours, and to about 0.03 electron. In our tests an imbalance of under 0.2 electron followed the gradient poorly.", "Where the asymmetry is near 1, Vzz's sign and axis say little."]}, "run_times": {"this_property": ["Our DFT code, r²SCAN+rVV10 single point with electric field gradients (6 atoms, 240 k-points): 11 s on 4 vCPUs (AMD EPYC).", "Our DFT code, r²SCAN+rVV10 single point (6 atoms, 240 k-points): 13 s on 4 vCPUs (AMD EPYC).", "Together these used 96 vCPU-seconds."]}}